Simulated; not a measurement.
{"formula": "PbIn2Br4", "space_group": "C2/m", "property": "spin–orbit splittings at the band edges", "method": {"name": "r²SCAN with spin–orbit coupling", "program": "dft", "known_error": "In our tests on 11 semiconductors with no atom heavier than tellurium, r²SCAN's split-off energies were typically 5% under the measured ones (in Carrier and Wei, arXiv:cond-mat/0403409), while its gaps are usually too narrow, and its spin splittings have had only one test against measurement (Sakano et al., arXiv:1205.3005)."}, "notes": ["The bands, and so the gap, were made self-consistent with spin–orbit coupling, with no atom moved.", "The crystal has an inversion, which with time reversal keeps every level twofold, so no band's spins are split.", "Coordinates of k are in the reciprocal axes of the conventional cell.", "The remaining notes are on the crystal's structure and ground state.", "Without spin–orbit coupling, the gap in r²SCAN+rVV10 of a compound of Pb, Bi or Po can be far wider than the real one, as it is in PbTe and Bi₂Te₃.", "With spin–orbit coupling a gap in r²SCAN+rVV10 is usually too narrow, so it needn't be nearer the real one than the gap without."], "caution": "The crystal's structure or ground state is in some doubt; see the notes after the results.", "values": {"r²SCAN_gap_without_the_coupling_eV": 1.13, "r²SCAN_gap_with_the_coupling_eV": 0.93, "valence_top_at": "zone-boundary point k = (1, 0, −0.5)", "conduction_bottom_at": "zone-boundary point k = (1, 0, −0.5)", "valence_spin_splitting_meV": 0, "valence_spin_splitting_coefficient_α_eV_Å": 0, "conduction_spin_splitting_meV": 0, "conduction_spin_splitting_coefficient_α_eV_Å": 0}, "structure": {"cell": {"a": 12.45, "b": 4.558, "c": 9.286, "beta": 119.43}, "sites": [["Pb", "2a", 0, 0, 0], ["In", "4i", 0.3493, 0, 0.3626], ["Br", "4i", 0.0977, 0, 0.369], ["Br", "4i", 0.317, 0, 0.911]], "relaxed_in": "r²SCAN+rVV10", "starting_structure": "a calculated one from the Alexandria database"}, "ground_state": {"method": "r²SCAN+rVV10", "program": "dft", "energy_above_hull_meV_per_atom": 41, "magnetic_order": "none"}, "notes_on_the_results": {"notes": ["Without the coupling, neither edge is a threefold level that lies clear of the other bands, so no split-off energy is given.", "The remaining notes are on the crystal's structure and ground state.", "The crystal's relaxation moved far from the starting structure."]}, "run_times": {"this_property": ["r²SCAN single point, 2 runs (7 atoms): 8 s (50 k-points) and 15 s (180 k-points) on 4 vCPUs (Intel Xeon).", "r²SCAN single point with band energies, 2 runs (7 atoms, 50 k-points): 7 s (bands at 16 k-points) and 17 s (bands at 90 k-points) on 4 vCPUs (Intel Xeon).", "r²SCAN+SOC single point with band energies (7 atoms, 50 k-points, with a search for the band edges over many further k-points): 14 s on 16 vCPUs (Intel Xeon).", "Together these used 6.9 vCPU-minutes."]}}